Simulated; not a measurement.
{"formula": "ScCoBC", "space_group": "P4/nmm", "property": "altermagnetism and spin splitting", "method": {"name": "r²SCAN", "program": "dft", "known_error": "Its classing of a given order agreed with a second analysis for all 137 antiferromagnets in our tests, so it is as sure as the calculated order and structure."}, "notes": ["The remaining notes are on the crystal's structure and ground state.", "r²SCAN puts the magnetic metals Cr, Fe and Co too low in energy beside many of their compounds, so one that has been made can seem unstable, most of all where that element is among its competing phases.", "r²SCAN can give a metal moments that are too large, or that the real one lacks, and can choose the wrong order."], "values": {"is_altermagnet": false, "largest_spin_moment_within_a_sphere_μB": 1.34}, "structure": {"origin_choice": 2, "cell": {"a": 3.333, "c": 7.71}, "sites": [["Sc", "2c", 0.25, 0.25, 0.3503], ["Co", "2a", 0.75, 0.25, 0], ["B", "2c", 0.25, 0.25, 0.8308], ["C", "2c", 0.25, 0.25, 0.6399]], "relaxed_in": "r²SCAN", "starting_structure": "a calculated one from the Alexandria database"}, "ground_state": {"method": "r²SCAN", "program": "dft", "energy_above_hull_meV_per_atom": 35, "magnetic_order": "antiferromagnetic"}, "notes_on_the_results": {"notes": ["In the calculated order, spins are parallel out to 7.45 Å, and opposed in all of the Co–Co pairs at 7.71 Å and in all at 8.06 Å. The real crystal's pattern can be another.", "It isn't an altermagnet, since a translation takes one spin's atoms to the other's, which makes the two spins' bands the same at every k-point. None of the orders that were searched is one."]}}